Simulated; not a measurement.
{"defect": "N in place of O", "place": "1.8 Å into the amorphous InGaZnO₄ from interface 2, amorphous InGaZnO₄ over amorphous Al₂O₃", "stack": "amorphous Al₂O₃ on amorphous InGaZnO₄", "series": ["N on the O site in a stack of amorphous Al₂O₃ on amorphous InGaZnO₄, by its depth at interface 2, amorphous InGaZnO₄ over amorphous Al₂O₃"], "model": "The clean cell has 270 atoms and is 11.0 × 11.0 Å in the plane. It repeats 14 Å of amorphous InGaZnO₄ and 11 Å of amorphous Al₂O₃, with no vacuum. The periodic stack has 14 Å of amorphous InGaZnO₄ and 11 Å of amorphous Al₂O₃, with two abrupt interfaces and no hydrogen. Both glasses were melted and quenched together, with walls to keep their cations from mixing, on the learned potential NEP89, and then annealed on the learned potential PET-MAD, while a restraint kept the layers from polarising along the normal. This one was chosen from 8 that r²SCAN relaxed, by their energies, gaps, built-in fields and odd coordinations. r²SCAN aged it by keeping whichever of 630 local disturbances lowered it, and relaxed its atoms and its period at a fixed area. The disorder of so small a cell leaves a built-in field of about 0.4 V/nm in the amorphous InGaZnO₄, in r²SCAN. It is one model of many possible local structures.", "method": "Plane-wave PAW DFT in our DFT code, with waves that fade out about a cutoff of 510 eV and end at 561, the one k-point (¼, ¼, ¼) and 0.01 eV of Gaussian smearing. The meta-GGA r²SCAN and the screened hybrid HSE06 each relaxed all the atoms, at a fixed lattice. The learned potential PET-MAD, which knows no charge, relaxed 48 starts near this site and proposed 11 forms. Rough neutral single points, and then the relaxed states' orbitals, suggested which charges could be stable with the Fermi level between about -0.1 and 4.2 eV on HSE06's scale below. No charge past ±4 was tried, nor past ±2 in a cell that differs from the clean one only by an O atom or an added H. This case is an exception, as its search went on to +5. r²SCAN relaxed the likeliest forms, and some that were built by rule, with the charge +5, +4, +3, +2, +1, 0 or −1. In each charge that it held, it also relaxed any new form among the lowest two that another learned potential found from those forms and 32 or more distortions. That search had two rounds, whose starts and forms are counted together, repeats included. The second had more and other distortions, and handed up to twice as many forms to r²SCAN. At the last, a form with another O on the guest's site also counted if the guest was near that site and bonded to that O, or about as near as in the form that it replaced. In the end, in the model of the images, one Gaussian and its dipole were replaced, unless that gave a lower energy, by three Gaussian charges of either sign, at the defect's centre and 4 Å above and below it, which add up to its own and are fitted to the far atoms' potential. The forms were then ranked again. HSE06 relaxed the lowest of them and further starts, with the charge +5, +4, +3, +2, +1, 0 or −1. Each charge's lowest state was then solved again, in every functional, with a free spin and a search for lower electronic states. A charge counts only if it stays at the defect. Its periodic images are removed by this study's own solution of Komsa and Pasquarello's model, with a Gaussian charge and a fitted dipole between layers of calculated permittivity, lined up at the far atoms. As a check, HSE06 relaxed each state again in a cell of twice the area, without that search. A layer's band edges are calculated apart, in the same functional on a k-mesh, and lined up by the potential at its inner atoms. They are the bulk material's, and lack a thin layer's confinement, though a monolayer's are those of the lone sheet. A crystal's have r²SCAN's shift from spin–orbit coupling, which nothing else has, and a glass's lie in the tails of its bands. No energy has vibrations or temperature.", "known_errors": "Against 10 measured levels of dangling bonds at Si and SiC under SiO₂, HSE06 was 0.58 eV off on average (28% of the gap). That failed our check, as it did no better between like cases than predicting no change. On Si its +1/0 levels were on average 0.31 eV too low (28%), and its 0/−1 levels 0.13 eV too high (12%). On SiC those of a C adatom over a second-layer C, which may not be the measured centre, were 2.01 eV too high (62%). Against 46 measured levels of main-group defects in bulk crystals, placed in the middle of such stacks' channels, HSE06 gave a value for 43, and was 0.13 eV off on average (7% of the gap). That missed our marks, but beat predicting no change between like cases. Against 24 measured levels of transition metals placed likewise, HSE06 was 0.18 eV off on average (13% of the gap). That passed our check. Against 9 measured levels in insulators, which are less surely assigned, HSE06 gave a value for 7, and was 0.54 eV off on average (8% of the insulator's calculated gap), mostly too low. That missed our marks, but beat predicting no change between like cases. Against 36 measured valence offsets at insulators, HSE06 was 0.73 eV off on average (36% of their size), mostly too low. That missed our marks, but beat predicting no change between like cases. HSE06's isotropic hyperfine couplings were a median of 22% from 9 measured ones. That missed our marks, but beat predicting no change between like cases. This stack's HSE06 barrier for holes from amorphous InGaZnO₄ into amorphous Al₂O₃, as a mean over its interfaces, is 1.21 eV (127%) under one laboratory's measurement, and has the opposite sign, so which side's band edge is the higher is probably wrong here. A 4×4 k-mesh moved r²SCAN's formation energies of seven defects by up to 0.03 eV (about 1%) in a stack on Si that is 12 Å wide, and a Si vacancy's by 0.18 eV (about 5%) in one of 11 Å. The search for forms had one round unless the method says two, and it can miss a lower one, above all in a glass. After one round, a harder search put some charge over 0.1 eV lower in r²SCAN in 18 of 70 random defects, by 0.55 eV on average (19% of those formation energies) and up to 1.3. After two, a third round did so in 8 of 50 others, by 0.47 eV on average (23% of those formation energies) and up to 1.0. A state with fewer than two unpaired electrons had our DFT code's light search for lower electronic states, and its standard one lowered none of 180 such states. In 139 defects, VASP's r²SCAN levels on the same structures differed by 0.02 eV on average (0.8% of the first layer's HSE06 gap).", "notes": ["In HSE06 these atoms have left their sites in the clean stack, by up to 2.6 Å: in charge +5, +4 and +3, In35, O224 and O258; in charge +2, In35. The energies and levels of such a charge include that rearrangement.", "In charge +4 the atoms ended in different forms in HSE06 and r²SCAN, so part of their difference is one of structure.", "In HSE06's charge +5, +4 and +3 the stack has rebonded well beyond the defect, and an atom over 5 Å away has moved by over 1 Å. Its energy and levels include that rearrangement.", "In a cell of twice the area, charge +2 relaxed to other bonds, which is part of its change there.", "In HSE06's charge +5, +4 and +3 the atoms that have moved or rebonded reach nearly or right across the cell, so that form may need its own periodic images. A cell of twice the area gave no check of it.", "In HSE06 the far atoms' potential fits the model of charge +5 and +3 poorly, so its correction is less sure.", "A level within about 1 eV of an edge of amorphous InGaZnO₄ may be that of a carrier which the glass traps by itself, beside the defect.", "In charge +4 it lies 2.9 Å into the amorphous InGaZnO₄ from interface 2, amorphous InGaZnO₄ over amorphous Al₂O₃.", "In HSE06 the valence band of amorphous Al₂O₃ reaches into the gap of amorphous InGaZnO₄, to 0.11 eV, so a level or a Fermi level under that lies in that band.", "At a level outside the gap of amorphous InGaZnO₄, one of the two charges would in time give its carrier to those bands. It stays at the defect here, since this thin cell's gap is wider or its own atoms hold it."], "conventions": "Edges, levels and orbitals count from each functional's own valence edge of amorphous InGaZnO₄, where that layer comes nearest to the defect. A formation energy has the Fermi level there, and exchanges atoms with N₂ molecules and O₂ molecules. Atoms keep their numbers in the clean stack. The near atoms' places count from the defect's centre, with z across the layers. Each is at its periodic image nearest that, so a bond may cross the cell's edge. An IAO charge is an atom's charge in our DFT code's intrinsic atomic orbitals. A distortion includes any shift of whole layers against each other, which so small a cell can exaggerate.", "the_site_in_the_clean_stack_in_HSE06": {"atoms": [{"atom": "O109", "bonds_angstrom": ["Zn 1.901", "Zn 1.974", "In 2.101", "In 2.358"], "bond_angles_degrees": [92.4, 100.5, 103.8, 109.2, 109.8, 138.0], "iao_charge": -1.09}]}, "band_edges_eV": {"HSE06": {"amorphous InGaZnO₄": {"valence": 0.0, "conduction": 2.62}, "amorphous Al₂O₃": {"valence": 0.11, "conduction": 5.55}}, "HISS": {"amorphous InGaZnO₄": {"valence": 0.0, "conduction": 3.55}, "amorphous Al₂O₃": {"valence": 0.05, "conduction": 6.55}}, "TASK": {"amorphous InGaZnO₄": {"valence": 0.0, "conduction": 2.47}, "amorphous Al₂O₃": {"valence": 0.01, "conduction": 6.12}}, "r²SCAN": {"amorphous InGaZnO₄": {"valence": 0.0, "conduction": 1.51}, "amorphous Al₂O₃": {"valence": 0.08, "conduction": 4.46}}}, "lowest held charges as the Fermi level rises through the gap of amorphous InGaZnO₄": {"HSE06": ["+5", "+4", "−1"], "HISS": ["+5", "+4", "−1"], "TASK": ["+5", "+4", "−1"], "r²SCAN": ["+5", "+4", "−1"]}, "charge_transition_levels": [{"charges": "+5/+4", "eV": {"HSE06": 0.92, "HISS": 1.18, "TASK": 0.21, "r²SCAN": 0.52}, "against amorphous InGaZnO₄": {"in the gap": ["HSE06", "HISS", "TASK", "r²SCAN"]}, "in_HSE06": {"both_charges_can_be_the_lowest": true, "mass_weighted_distortion_angstrom_root_u": 13.3, "note": "The two charges differ in their bonds, so the distortion and any relaxation energy include that rebonding, which may have a barrier.", "from the edges of amorphous InGaZnO₄, eV": {"over_valence": 0.92, "under_conduction": 1.71}, "from the edges of amorphous Al₂O₃, eV": {"over_valence": 0.8, "under_conduction": 4.64}}}, {"charges": "+4/+3", "eV": {"HSE06": 3.02, "HISS": 3.7, "TASK": 2.33, "r²SCAN": 1.59}, "against amorphous InGaZnO₄": {"over the conduction edge": ["HSE06", "HISS", "r²SCAN"], "in the gap": ["TASK"]}, "in_HSE06": {"both_charges_can_be_the_lowest": false, "mass_weighted_distortion_angstrom_root_u": 11.3, "note": "The two charges differ in their bonds, so the distortion and any relaxation energy include that rebonding, which may have a barrier.", "from the edges of amorphous InGaZnO₄, eV": {"over_valence": 3.02, "under_conduction": -0.4}, "from the edges of amorphous Al₂O₃, eV": {"over_valence": 2.91, "under_conduction": 2.53}, "at the fixed atoms of charge +3": {"vertical_level_eV": 0.57, "relaxation_energy_eV": 2.45}}}, {"charges": "+4/−1", "eV": {"HSE06": 2.06, "HISS": 2.63, "TASK": 1.06, "r²SCAN": 1.02}, "against amorphous InGaZnO₄": {"in the gap": ["HSE06", "HISS", "TASK", "r²SCAN"]}, "in_HSE06": {"both_charges_can_be_the_lowest": true, "mass_weighted_distortion_angstrom_root_u": 36.3, "note": "The two charges differ in their bonds, so the distortion and any relaxation energy include that rebonding, which may have a barrier.", "from the edges of amorphous InGaZnO₄, eV": {"over_valence": 2.06, "under_conduction": 0.56}, "from the edges of amorphous Al₂O₃, eV": {"over_valence": 1.95, "under_conduction": 3.49}}}, {"charges": "+3/+2", "eV": {"HSE06": 2.75, "HISS": 3.39, "TASK": 1.23, "r²SCAN": 1.7}, "against amorphous InGaZnO₄": {"over the conduction edge": ["HSE06", "r²SCAN"], "in the gap": ["HISS", "TASK"]}, "in_HSE06": {"both_charges_can_be_the_lowest": false, "mass_weighted_distortion_angstrom_root_u": 24.0, "note": "The two charges differ in their bonds, so the distortion and any relaxation energy include that rebonding, which may have a barrier.", "note_on_the_distortion": "Its largest move is O224's, about 7 Å from the defect, and may be a rearrangement of the stack's own. The atoms within 5 Å of the defect give 12.0 Å√u.", "from the edges of amorphous InGaZnO₄, eV": {"over_valence": 2.75, "under_conduction": -0.12}, "from the edges of amorphous Al₂O₃, eV": {"over_valence": 2.63, "under_conduction": 2.81}, "at the fixed atoms of charge +2": {"vertical_level_eV": 0.11, "relaxation_energy_eV": 2.64}}}, {"charges": "+2/+1", "eV": {"HSE06": 1.36, "HISS": 1.89, "TASK": 0.56, "r²SCAN": 0.48}, "against amorphous InGaZnO₄": {"in the gap": ["HSE06", "HISS", "TASK", "r²SCAN"]}, "in_HSE06": {"both_charges_can_be_the_lowest": false, "mass_weighted_distortion_angstrom_root_u": 24.0, "note": "The two charges differ in their bonds, so the distortion and any relaxation energy include that rebonding, which may have a barrier.", "from the edges of amorphous InGaZnO₄, eV": {"over_valence": 1.36, "under_conduction": 1.27}, "from the edges of amorphous Al₂O₃, eV": {"over_valence": 1.24, "under_conduction": 4.19}, "eV in a cell of twice the area": 1.27}}, {"charges": "+1/0", "eV": {"HSE06": 1.54, "HISS": 1.89, "TASK": 0.36, "r²SCAN": 0.48}, "against amorphous InGaZnO₄": {"in the gap": ["HSE06", "HISS", "TASK", "r²SCAN"]}, "in_HSE06": {"both_charges_can_be_the_lowest": false, "mass_weighted_distortion_angstrom_root_u": 11.9, "note": "The two charges differ in their bonds, so the distortion and any relaxation energy include that rebonding, which may have a barrier.", "from the edges of amorphous InGaZnO₄, eV": {"over_valence": 1.54, "under_conduction": 1.08}, "from the edges of amorphous Al₂O₃, eV": {"over_valence": 1.43, "under_conduction": 4.01}, "at the fixed atoms of charge 0": {"vertical_level_eV": -0.06, "relaxation_energy_eV": 1.61}, "eV in a cell of twice the area": 1.62}}, {"charges": "0/−1", "eV": {"HSE06": 1.64, "HISS": 2.3, "TASK": 0.83, "r²SCAN": 0.86}, "against amorphous InGaZnO₄": {"in the gap": ["HSE06", "HISS", "TASK", "r²SCAN"]}, "in_HSE06": {"both_charges_can_be_the_lowest": false, "note": "The two charges differ in their bonds, so the distortion and any relaxation energy include that rebonding, which may have a barrier.", "from the edges of amorphous InGaZnO₄, eV": {"over_valence": 1.64, "under_conduction": 0.99}, "from the edges of amorphous Al₂O₃, eV": {"over_valence": 1.53, "under_conduction": 3.91}, "at the fixed atoms of charge 0": {"vertical_level_eV": 3.23, "relaxation_energy_eV": 1.59}, "at the fixed atoms of charge −1": {"vertical_level_eV": 0.3, "relaxation_energy_eV": 1.34}, "eV in a cell of twice the area": 1.67}}], "U = E(q+1) + E(q−1) − 2E(q), in eV, by q": {"+3": {"HSE06": -0.28, "HISS": -0.32, "TASK": -1.1, "r²SCAN": 0.11}, "+2": {"HSE06": -1.39, "HISS": -1.5, "TASK": -0.67, "r²SCAN": -1.22}, "+1": {"HSE06": 0.19, "HISS": 0.0, "TASK": -0.19, "r²SCAN": 0.0}, "0": {"HSE06": 0.09, "HISS": 0.42, "TASK": 0.47, "r²SCAN": 0.38}}, "charge_states": [{"charge": "+5", "in_HSE06": {"net_spin_moment_mu_B": 0, "atoms": [{"atom": "N271", "bonds_angstrom": {"O256": 1.22, "O126": 1.278}, "bond_angles_degrees": [113.5], "iao_charge": 0.37}, {"atom": "Ga12", "bonds_angstrom": {"O74": 1.817, "O83": 1.828, "O119": 1.884, "O259": 1.889}, "bond_angles_degrees": [85.4, 96.6, 108.3, 111.6, 119.3, 127.3], "iao_charge": 1.11, "iao_charge_in_the_clean_stack": 1.11}, {"atom": "O268", "bonds_angstrom": {"Ga3": 1.791, "Al180": 1.878, "Zn47": 2.014}, "bond_angles_degrees": [102.4, 109.2, 145.8], "iao_charge": -0.95, "iao_charge_in_the_clean_stack": -0.85}, {"atom": "Ga13", "bonds_angstrom": {"O245": 1.808, "O258": 1.851, "O85": 1.852, "O129": 1.864}, "bond_angles_degrees": [103.3, 104.5, 106.2, 106.8, 110.5, 124.3], "iao_charge": 1.05, "iao_charge_in_the_clean_stack": 1.02}, {"atom": "O95", "bonds_angstrom": {"Ga16": 1.908, "In35": 2.108, "Zn60": 2.115, "Zn52": 2.165}, "bond_angles_degrees": [86.2, 89.5, 102.5, 114.2, 122.9, 133.0], "iao_charge": -0.98, "iao_charge_in_the_clean_stack": -0.9}, {"atom": "Ga16", "bonds_angstrom": {"O232": 1.806, "O116": 1.813, "O95": 1.908, "O238": 1.914}, "bond_angles_degrees": [94.4, 99.5, 100.9, 109.7, 116.4, 133.2], "iao_charge": 1.1, "iao_charge_in_the_clean_stack": 1.06}, {"atom": "O126", "bonds_angstrom": {"N271": 1.278, "Zn49": 2.007, "Zn55": 2.084}, "bond_angles_degrees": [113.6, 116.2, 121.2], "iao_charge": -0.57, "iao_charge_in_the_clean_stack": -0.98}, {"atom": "Ga17", "bonds_angstrom": {"O64": 1.833, "O243": 1.863, "O238": 1.935, "O258": 1.994, "O131": 2.05}, "iao_charge": 1.06, "iao_charge_in_the_clean_stack": 1.06}], "new_bonds_angstrom": {"Ga16–O95": 1.91, "Ga17–O258": 1.99, "In21–O72": 2.31, "In23–O224": 2.2, "In24–O224": 2.34, "In32–O73": 2.26, "In35–O64": 2.13, "In35–O263": 2.07, "In38–O266": 2.15, "In39–O117": 2.17, "Zn47–O268": 2.01, "Zn49–O126": 2.01, "Zn52–O95": 2.17, "Zn55–O126": 2.08, "O126–N271": 1.28, "Al166–O236": 2.07, "O256–N271": 1.22}, "broken_bonds_angstrom": {"Ga12–O268": 2.89, "Ga13–O95": 4.32, "Ga16–O126": 3.54, "Ga17–O95": 3.54, "In23–O95": 4.04, "In25–O117": 2.82, "In32–O256": 2.95, "In34–O256": 3.03, "In35–O65": 3.51, "In35–O126": 3.56, "In35–O256": 3.43, "In38–O224": 4.08, "In39–O72": 2.98, "Zn47–O266": 3.57, "Zn50–O258": 2.75, "Zn52–O126": 3.75, "Zn59–O266": 3.1, "Zn60–O263": 3.24, "Al150–O236": 2.77}, "largest_move_of_a_host_atom_angstrom": {"within 5 Å": 2.75, "beyond": 2.53}, "localised_orbitals": [{"eV": 2.77, "spin": "both", "filling": 0.0, "share_on_the_near_atoms": 0.91, "largest_shares": {"N271": 0.46, "O256": 0.21, "O126": 0.16}}], "included_correction_for_periodic_images_eV": 2.0, "near_atoms_angstrom": {"O126": [0.13, -0.07, 0.13], "N271": [1.1, -0.89, 0.29], "Zn49": [-1.71, -0.88, 0.1], "Zn55": [0.32, 1.62], "O256": [0.77, -1.92, 0.86], "O120": [-1.08, 1.46, -2.37], "O116": [-0.18, 3.04, 0.12], "O80": [-1.67, -0.91], "O94": [-2.88, -0.2, -1.41], "O63": [-2.68, -0.44, 1.73], "O65": [2.92, 1.33, 0.62], "O209": [-0.35, -1.73, -2.89], "O136": [1.96, 1.85, -2.05], "O88": [-2.88, 1.93, 0.02], "O95": [-0.38, 1.49, 3.16], "Ga16": [-0.31, 2.95, 1.93], "In32": [0.31, -3.25, -1.74], "In35": [1.25, 0.21, 3.5], "Zn52": [-1.73, -0.19, 3.39], "O238": [1.46, 3.6, 2.24], "O232": [-1.52, 4.05, 2.7], "O64": [1.56, 4.18], "O131": [4.0, 2.94, 2.41], "Zn60": [-0.96, 2.04, 5.12], "Ga17": [2.56, 3.35, 3.81], "O258": [1.03, 3.81, 5.01], "O243": [3.15, 5.11, 3.8], "O129": [0.02, 1.81, 6.91], "Ga13": [1.17, 3.27, 6.78], "O245": [2.85, 2.63, 6.89], "O85": [0.95, 4.4, 8.23], "O74": [0.09, -0.91, 10.16], "Ga3": [0.99, -2.68, 10.07], "Ga12": [-1.11, -0.87, 11.52], "O119": [-2.75, -1.79, 11.64], "O268": [0.58, -3.2, 11.73], "O83": [-1.73, 0.74, 12.12], "Al180": [0.41, -2.67, -12.11], "O259": [-0.25, -0.98, -12.43], "Zn47": [0.88, -5.18, 11.9]}}, "higher_forms_without_the_electronic_search": {"HSE06": [{"eV_higher": 0.29, "net_spin_moment_mu_B": 0, "new_bonds_angstrom": {"Ga16–O95": 1.91, "Ga17–O258": 1.99, "In21–O72": 2.32, "In23–O224": 2.19, "In24–O224": 2.35, "In32–O73": 2.34, "In35–O64": 2.14, "In35–O95": 2.13, "In35–O263": 2.1, "In38–O266": 2.15, "In39–O117": 2.17, "Zn47–O268": 2.01, "Zn49–N271": 2.02, "Zn52–O95": 2.16, "O126–N271": 1.22, "Al166–O236": 2.1, "O256–N271": 1.25}, "broken_bonds_angstrom": {"Ga12–O268": 2.89, "Ga13–O95": 4.26, "Ga16–O126": 2.93, "Ga17–O95": 3.52, "In22–O64": 2.51, "In23–O95": 4.0, "In25–O117": 2.8, "In32–O256": 2.68, "In34–O256": 3.19, "In35–O65": 3.54, "In35–O256": 3.34, "In38–O224": 4.07, "In39–O72": 3.0, "Zn47–O266": 3.57, "Zn50–O258": 2.73, "Zn52–O126": 3.36, "Zn59–O266": 3.07, "Zn60–O263": 3.22, "Al150–O236": 2.79}}], "r²SCAN": [{"eV_higher": 0.19, "net_spin_moment_mu_B": 0, "new_bonds_angstrom": {"Ga16–O95": 1.91, "Ga17–O258": 1.99, "In23–O224": 2.19, "In24–O224": 2.35, "In33–O242": 2.43, "In35–O64": 2.14, "In35–O95": 2.14, "In38–O266": 2.15, "In39–O117": 2.2, "Zn47–O268": 2.02, "Zn49–N271": 2.02, "Zn52–O95": 2.16, "O126–N271": 1.22, "O256–N271": 1.28}, "broken_bonds_angstrom": {"Ga12–O268": 2.85, "Ga13–O95": 4.27, "Ga16–O126": 2.87, "Ga17–O95": 3.53, "In23–O95": 4.01, "In25–O117": 2.75, "In34–O256": 3.23, "In35–O65": 3.52, "In35–O256": 3.35, "In38–O224": 4.08, "In39–O72": 2.99, "Zn47–O266": 3.56, "Zn50–O258": 2.79, "Zn52–O126": 3.31, "Zn59–O266": 3.11, "Zn60–O263": 3.19}}, {"eV_higher": 0.25, "net_spin_moment_mu_B": 0, "new_bonds_angstrom": {"Ga16–O95": 1.91, "Ga17–O258": 1.99, "In23–O224": 2.19, "In24–O224": 2.36, "In32–O73": 2.36, "In33–O242": 2.44, "In35–O64": 2.14, "In35–O95": 2.14, "In38–O266": 2.16, "In39–O117": 2.19, "Zn47–O268": 2.02, "Zn49–N271": 2.0, "Zn52–O95": 2.15, "O126–N271": 1.23, "O256–N271": 1.26}, "broken_bonds_angstrom": {"Ga12–O268": 2.86, "Ga13–O95": 4.27, "Ga16–O126": 2.9, "Ga17–O95": 3.53, "In23–O95": 4.0, "In25–O117": 2.77, "In32–O256": 2.62, "In34–O256": 3.19, "In35–O65": 3.51, "In35–O256": 3.32, "In38–O224": 4.07, "In39–O72": 2.98, "Zn47–O266": 3.55, "Zn50–O258": 2.82, "Zn52–O126": 3.35, "Zn59–O266": 3.1, "Zn60–O263": 3.18, "Al150–O236": 2.83}}, {"eV_higher": 0.6, "net_spin_moment_mu_B": 0, "new_bonds_angstrom": {"Ga16–O95": 1.94, "Ga17–O258": 2.0, "In23–O224": 2.21, "In24–O224": 2.33, "In32–O73": 2.3, "In33–O242": 2.42, "In35–O95": 2.17, "In35–O263": 2.1, "In38–O266": 2.16, "In39–O117": 2.19, "Zn47–O268": 2.02, "Zn49–O256": 2.09, "Zn55–N271": 2.13, "O126–N271": 1.23, "Al166–O236": 2.08, "O256–N271": 1.27}, "broken_bonds_angstrom": {"Ga12–O268": 2.85, "Ga13–O95": 4.19, "Ga16–O126": 2.51, "Ga17–O95": 3.53, "In23–O95": 3.91, "In25–O117": 2.75, "In32–O256": 2.69, "In34–O256": 3.99, "In35–O65": 3.66, "In35–O256": 3.52, "In38–O224": 4.09, "In39–O72": 2.98, "Zn42–O256": 2.88, "Zn47–O266": 3.54, "Zn50–O258": 2.73, "Zn52–O126": 3.34, "Zn59–O266": 3.12, "Zn60–O263": 3.24, "Al150–O236": 2.82}}, {"eV_higher": 3.46, "net_spin_moment_mu_B": 0, "new_bonds_angstrom": {"Ga9–O96": 2.06, "Ga16–O95": 1.91, "Ga17–O245": 1.98, "In25–O204": 2.46, "In32–O73": 2.28, "In35–O263": 2.17, "In39–O117": 2.13, "Zn49–N271": 2.01, "Zn55–O118": 2.26, "O116–N271": 1.26, "Al166–O236": 2.03, "O256–N271": 1.23}, "broken_bonds_angstrom": {"Ga9–O89": 2.61, "Ga13–O95": 2.84, "Ga16–O116": 2.64, "Ga17–O238": 3.18, "In25–O117": 2.93, "In27–O116": 4.27, "In32–O256": 3.54, "In34–O256": 3.79, "In35–O65": 3.45, "In38–O104": 2.72, "In39–O72": 2.95, "Zn42–O256": 3.01, "Zn43–O245": 3.17, "Zn60–O95": 2.41, "Zn60–O263": 2.76, "Al150–O236": 2.87}}]}}, {"charge": "+4", "formation_energy_eV": {"HSE06": -3.77, "HISS": -5.89, "r²SCAN": 0.54}, "in_HSE06": {"net_spin_moment_mu_B": 1, "atoms": [{"atom": "N271", "bonds_angstrom": {"O126": 1.337, "O256": 1.348, "In35": 2.459}, "bond_angles_degrees": [108.4, 108.7, 142.1], "iao_charge": 0.13}, {"atom": "Ga12", "bonds_angstrom": {"O74": 1.815, "O83": 1.83, "O119": 1.88, "O259": 1.888}, "bond_angles_degrees": [85.4, 96.6, 108.9, 110.7, 118.9, 127.9], "iao_charge": 1.11, "iao_charge_in_the_clean_stack": 1.11}, {"atom": "O268", "bonds_angstrom": {"Ga3": 1.792, "Al180": 1.883, "Zn47": 2.015}, "bond_angles_degrees": [102.7, 109.4, 145.1], "iao_charge": -0.95, "iao_charge_in_the_clean_stack": -0.85}, {"atom": "Ga13", "bonds_angstrom": {"O245": 1.805, "O258": 1.848, "O85": 1.853, "O129": 1.863}, "bond_angles_degrees": [103.7, 103.8, 106.5, 106.8, 110.4, 124.4], "iao_charge": 1.05, "iao_charge_in_the_clean_stack": 1.02}, {"atom": "O95", "bonds_angstrom": {"Ga16": 1.91, "Zn60": 2.076, "In35": 2.13, "Zn52": 2.137}, "bond_angles_degrees": [86.8, 88.6, 105.1, 115.1, 121.7, 132.0], "iao_charge": -0.99, "iao_charge_in_the_clean_stack": -0.9}, {"atom": "Ga16", "bonds_angstrom": {"O232": 1.805, "O116": 1.822, "O95": 1.91, "O238": 1.917}, "bond_angles_degrees": [92.6, 98.5, 99.9, 111.8, 116.8, 134.8], "iao_charge": 1.09, "iao_charge_in_the_clean_stack": 1.06}, {"atom": "O126", "bonds_angstrom": {"N271": 1.337, "Zn49": 1.966, "Zn55": 2.082}, "bond_angles_degrees": [106.6, 107.5, 129.8], "iao_charge": -0.66, "iao_charge_in_the_clean_stack": -0.98}, {"atom": "Ga17", "bonds_angstrom": {"O64": 1.825, "O243": 1.859, "O238": 1.93, "O258": 1.996, "O131": 2.078}, "iao_charge": 1.05, "iao_charge_in_the_clean_stack": 1.06}], "new_bonds_angstrom": {"Ga16–O95": 1.91, "Ga17–O258": 2.0, "In21–O72": 2.38, "In23–O224": 2.18, "In24–O224": 2.35, "In35–O64": 2.18, "In35–O95": 2.13, "In35–O263": 2.13, "In35–N271": 2.46, "In38–O266": 2.15, "In39–O117": 2.21, "Zn47–O268": 2.01, "Zn49–O126": 1.97, "Zn52–O95": 2.14, "Zn55–O126": 2.08, "O126–N271": 1.34, "O256–N271": 1.35}, "broken_bonds_angstrom": {"Ga12–O268": 2.88, "Ga13–O95": 4.33, "Ga16–O126": 3.74, "Ga17–O95": 3.51, "In23–O95": 4.06, "In25–O117": 2.76, "In34–O256": 2.82, "In35–O65": 3.44, "In35–O126": 3.61, "In35–O256": 3.16, "In38–O224": 4.08, "In39–O72": 3.01, "Zn47–O266": 3.58, "Zn50–O258": 2.75, "Zn52–O126": 3.92, "Zn59–O266": 3.07, "Zn60–O263": 3.2}, "largest_move_of_a_host_atom_angstrom": {"within 5 Å": 2.9, "beyond": 2.56}, "hirshfeld_spins": {"N271": 0.62, "O256": 0.15, "O126": 0.14}, "hyperfine_couplings_MHz": [{"atom": "N271", "isotope": "N-14", "isotropic": 53.4, "principal_values": [9.8, 11.2, 139.3]}, {"atom": "O256", "isotope": "O-17", "isotropic": -19.1, "principal_values": [-71.2, 5.6, 8.4]}, {"atom": "O126", "isotope": "O-17", "isotropic": -18.5, "principal_values": [-66.2, 4.3, 6.5]}, {"atom": "Zn49", "isotope": "Zn-67", "isotropic": 31.0, "principal_values": [28.6, 29.2, 35.1]}], "localised_orbitals": [{"eV": 0.18, "spin": "up", "filling": 1.0, "share_on_the_near_atoms": 0.95, "largest_shares": {"N271": 0.46, "O256": 0.2, "O126": 0.18}}, {"eV": 3.95, "spin": "down", "filling": 0.0, "share_on_the_near_atoms": 0.77, "largest_shares": {"N271": 0.46, "O256": 0.1, "O126": 0.09}}], "included_correction_for_periodic_images_eV": 1.05, "near_atoms_angstrom": {"O126": [0.1, -0.22, -0.04], "N271": [0.64, -0.63, 1.11], "Zn49": [-1.83, -0.57, 0.04], "Zn55": [0.33, 1.59, -1.05], "O256": [0.75, -1.97], "O120": [-1.09, 1.43, -2.36], "In32": [0.26, -2.81, -0.92], "O116": [-0.21, 3.06, 0.1], "O80": [-1.85, -2.42, -0.7], "O65": [2.86, 1.28, 0.59], "O63": [-0.41, 1.75], "O209": [-0.44, -1.96, -2.67], "O94": [-2.99, -0.19, -1.5], "O136": [1.95, 1.76], "O88": [-2.86, 1.86, 0.02], "Ga16": [-0.39, 2.94, 1.91], "O95": [-0.44, 1.5, 3.16], "In35": [1.19, 0.14, 3.38], "Zn52": [-1.77, -0.15, 3.39], "O238": [1.39, 3.58, 2.21], "O232": [-1.62, 4.0, 2.67], "O64": [2.69, 1.55, 4.1], "O131": [3.95, 2.94, 2.34], "Zn60": [-0.95, 2.04, 5.1], "Ga17": [2.5, 3.34, 3.78], "O258": [0.99, 3.8, 5.01], "O243": [3.1, 5.1, 3.77], "O129": [0.01, 1.81, 6.91], "Ga13": [1.16, 3.27, 6.77], "O245": [2.84, 2.62, 6.87], "O85": [0.94, 4.41, 8.22], "O74": [0.09, -0.91, 10.15], "Ga3": [0.99, -2.67, 10.07], "Ga12": [-1.1, -0.87, 11.52], "O119": [-2.73, -1.78, 11.66], "O268": [0.59, -3.19, 11.74], "O83": [-1.71, 0.76, 12.11], "Al180": [0.45, -2.64, -12.1], "O259": [-0.2, -0.96, -12.45], "Zn47": [0.88, -5.18, 11.91]}}, "higher_forms_without_the_electronic_search": {"HSE06": [{"eV_higher": 0.64, "net_spin_moment_mu_B": 1, "new_bonds_angstrom": {"Ga16–O95": 1.91, "Ga17–O258": 2.0, "In21–O72": 2.36, "In23–O224": 2.19, "In24–O224": 2.36, "In35–O64": 2.17, "In35–O95": 2.15, "In35–O263": 2.14, "In38–O266": 2.15, "In39–O117": 2.22, "Zn47–O268": 2.01, "Zn49–N271": 1.96, "O126–N271": 1.28, "O256–N271": 1.38}, "broken_bonds_angstrom": {"Ga12–O268": 2.89, "Ga13–O95": 4.22, "Ga16–O126": 2.79, "Ga17–O95": 3.52, "In23–O95": 3.95, "In34–O256": 3.15, "In35–O65": 3.53, "In35–O256": 3.26, "In38–O224": 4.07, "In39–O72": 3.0, "Zn47–O266": 3.58, "Zn50–O258": 2.68, "Zn52–O126": 3.28, "Zn59–O266": 3.07, "Zn60–O263": 3.22}}], "r²SCAN": [{"eV_higher": 0.15, "net_spin_moment_mu_B": 1, "new_bonds_angstrom": {"Ga16–O95": 1.91, "Ga17–O258": 1.99, "In23–O224": 2.19, "In24–O224": 2.37, "In33–O242": 2.47, "In35–O64": 2.17, "In35–O95": 2.16, "In35–O263": 2.16, "In38–O266": 2.15, "In39–O117": 2.23, "Zn47–O268": 2.02, "Zn49–N271": 1.95, "O126–N271": 1.29, "O256–N271": 1.4}, "broken_bonds_angstrom": {"Ga12–O268": 2.86, "Ga13–O95": 4.23, "Ga16–O126": 2.79, "Ga17–O95": 3.54, "In23–O95": 3.96, "In25–O117": 2.71, "In34–O256": 3.1, "In35–O65": 3.52, "In35–O256": 3.24, "In38–O224": 4.07, "In39–O72": 2.96, "Zn47–O266": 3.56, "Zn50–O258": 2.76, "Zn52–O126": 3.33, "Zn59–O266": 3.1, "Zn60–O263": 3.18}}, {"eV_higher": 0.18, "net_spin_moment_mu_B": 1, "new_bonds_angstrom": {"Ga16–O95": 1.91, "Ga17–O258": 1.99, "In23–O224": 2.19, "In24–O224": 2.37, "In33–O242": 2.47, "In35–O64": 2.17, "In35–O95": 2.15, "In35–O263": 2.16, "In38–O266": 2.15, "In39–O117": 2.23, "Zn47–O268": 2.02, "Zn49–N271": 1.95, "O126–N271": 1.29, "O256–N271": 1.41}, "broken_bonds_angstrom": {"Ga12–O268": 2.86, "Ga13–O95": 4.24, "Ga16–O126": 2.79, "Ga17–O95": 3.54, "In23–O95": 3.96, "In25–O117": 2.71, "In34–O256": 3.1, "In35–O65": 3.52, "In35–O256": 3.24, "In38–O224": 4.07, "In39–O72": 2.96, "Zn47–O266": 3.56, "Zn50–O258": 2.77, "Zn52–O126": 3.34, "Zn59–O266": 3.1, "Zn60–O263": 3.18}}, {"eV_higher": 0.58, "net_spin_moment_mu_B": 1, "new_bonds_angstrom": {"Ga16–O95": 1.94, "Ga17–O258": 2.0, "In23–O224": 2.21, "In24–O224": 2.33, "In33–O242": 2.42, "In35–O64": 2.15, "In35–O95": 2.18, "In38–O266": 2.15, "In39–O117": 2.23, "Zn47–O268": 2.02, "Zn49–O256": 2.02, "Zn52–O95": 2.08, "Zn55–N271": 2.13, "O126–N271": 1.29, "O256–N271": 1.44}, "broken_bonds_angstrom": {"Ga12–O268": 2.86, "Ga13–O95": 4.11, "Ga16–O126": 2.42, "Ga17–O95": 3.52, "In23–O95": 3.82, "In25–O117": 2.72, "In34–O256": 3.91, "In35–O65": 3.59, "In35–O256": 3.51, "In38–O224": 4.09, "In39–O72": 2.95, "Zn47–O266": 3.56, "Zn50–O258": 2.62, "Zn52–O126": 3.0, "Zn59–O266": 3.13, "Zn60–O263": 3.27}}, {"eV_higher": 2.48, "net_spin_moment_mu_B": 1, "new_bonds_angstrom": {"In21–O72": 2.28, "In25–O204": 2.47, "In32–O73": 2.24, "In33–O242": 2.45, "In35–O263": 2.14, "In39–O117": 2.17, "Zn55–N271": 2.19, "Al166–O236": 2.01, "O256–N271": 1.15}, "broken_bonds_angstrom": {"In25–O117": 2.81, "In30–O242": 2.77, "In32–O256": 3.24, "In34–O256": 3.76, "In35–O65": 3.42, "In35–O256": 3.3, "In39–O72": 3.02, "Zn42–O256": 3.64, "Zn60–O263": 2.67, "Al150–O236": 2.86}}, {"eV_higher": 2.64, "net_spin_moment_mu_B": 1, "new_bonds_angstrom": {"In21–O72": 2.28, "In25–O204": 2.47, "In32–O73": 2.25, "In33–O242": 2.43, "In35–O263": 2.14, "In39–O117": 2.17, "Zn49–O256": 2.29, "Zn55–N271": 2.13, "Al166–O236": 2.02, "O256–N271": 1.17}, "broken_bonds_angstrom": {"In25–O117": 2.79, "In30–O242": 2.79, "In32–O256": 3.26, "In34–O256": 4.03, "In35–O65": 3.37, "In35–O256": 3.18, "In39–O72": 3.03, "Zn42–O256": 3.32, "Zn60–O263": 2.71, "Al150–O236": 2.86}}, {"eV_higher": 2.68, "net_spin_moment_mu_B": 1, "new_bonds_angstrom": {"In21–O72": 2.28, "In25–O204": 2.47, "In32–O73": 2.24, "In33–O242": 2.45, "In35–O263": 2.14, "In39–O117": 2.17, "Zn49–N271": 2.09, "Al166–O236": 2.02, "O256–N271": 1.15}, "broken_bonds_angstrom": {"In25–O117": 2.8, "In30–O242": 2.78, "In32–O256": 3.41, "In34–O256": 4.46, "In35–O65": 3.44, "In35–O256": 3.67, "In39–O72": 3.02, "Zn42–O256": 4.3, "Zn60–O263": 2.69, "Al150–O236": 2.87}}]}}, {"charge": "+3", "formation_energy_eV": {"HSE06": -0.74, "HISS": -2.18, "r²SCAN": 2.13}, "in_HSE06": {"net_spin_moment_mu_B": 0, "atoms": [{"atom": "N271", "bonds_angstrom": {"O126": 1.399, "O256": 1.455, "Zn49": 1.929, "Zn55": 2.074}, "bond_angles_degrees": [98.8, 102.2, 104.2, 104.3, 107.1, 136.7], "iao_charge": -0.41}, {"atom": "Ga12", "bonds_angstrom": {"O74": 1.813, "O83": 1.83, "O119": 1.883, "O259": 1.889}, "bond_angles_degrees": [85.3, 96.4, 108.5, 111.5, 119.4, 127.4], "iao_charge": 1.11, "iao_charge_in_the_clean_stack": 1.11}, {"atom": "O268", "bonds_angstrom": {"Ga3": 1.796, "Al180": 1.88, "Zn47": 2.016}, "bond_angles_degrees": [102.7, 108.9, 145.5], "iao_charge": -0.95, "iao_charge_in_the_clean_stack": -0.85}, {"atom": "Ga13", "bonds_angstrom": {"O245": 1.81, "O258": 1.843, "O85": 1.856, "O129": 1.865}, "bond_angles_degrees": [102.8, 104.8, 107.8, 108.0, 112.2, 120.0], "iao_charge": 1.05, "iao_charge_in_the_clean_stack": 1.02}, {"atom": "O95", "bonds_angstrom": {"Zn60": 1.917, "Ga16": 1.955, "Zn52": 2.065, "In35": 2.168}, "bond_angles_degrees": [82.6, 92.9, 107.3, 108.8, 116.6, 133.2], "iao_charge": -1.04, "iao_charge_in_the_clean_stack": -0.9}, {"atom": "Ga17", "bonds_angstrom": {"O64": 1.827, "O243": 1.861, "O238": 1.92, "O258": 2.008, "O131": 2.062}, "iao_charge": 1.05, "iao_charge_in_the_clean_stack": 1.06}, {"atom": "In23", "bonds_angstrom": {"O127": 2.108, "O258": 2.121, "O140": 2.126, "O224": 2.216, "O227": 2.31, "O232": 2.453}, "iao_charge": 1.17, "iao_charge_in_the_clean_stack": 1.16}, {"atom": "In25", "bonds_angstrom": {"O225": 2.135, "O122": 2.155, "O106": 2.172, "O229": 2.188}, "bond_angles_degrees": [78.6, 92.6, 93.2, 109.7, 117.9, 132.3], "iao_charge": 1.34, "iao_charge_in_the_clean_stack": 1.31}], "new_bonds_angstrom": {"Ga16–O95": 1.95, "Ga17–O258": 2.01, "In21–O72": 2.35, "In23–O224": 2.22, "In24–O224": 2.33, "In35–O64": 2.18, "In35–O95": 2.17, "In35–O263": 2.13, "In38–O266": 2.14, "In39–O117": 2.24, "Zn47–O268": 2.02, "Zn49–N271": 1.93, "Zn52–O95": 2.06, "Zn55–N271": 2.07, "O126–N271": 1.4, "O256–N271": 1.45}, "broken_bonds_angstrom": {"Ga12–O268": 2.88, "Ga13–O95": 3.91, "Ga17–O95": 3.37, "In23–O95": 3.65, "In25–O117": 2.73, "In34–O256": 3.43, "In35–O65": 3.47, "In35–O256": 3.26, "In38–O224": 4.08, "In39–O72": 2.98, "Zn47–O266": 3.57, "Zn50–O258": 2.41, "Zn52–O126": 2.35, "Zn59–O266": 3.09, "Zn60–O263": 3.33}, "largest_move_of_a_host_atom_angstrom": {"within 5 Å": 2.38, "beyond": 2.61}, "localised_orbitals": [{"eV": 1.08, "spin": "both", "filling": 1.0, "share_on_the_near_atoms": 0.93, "largest_shares": {"N271": 0.37, "O126": 0.21, "O256": 0.16, "Zn49": 0.07}}], "included_correction_for_periodic_images_eV": 0.52, "near_atoms_angstrom": {"N271": [-0.02, -0.16, 0.39], "O126": [-0.03, 0.57, 1.58], "Zn55": [0.38, 1.38, -0.94], "O256": [0.56, -1.47, 0.69], "Zn49": [-1.87, -0.6, 0.07], "O120": [-1.06, 1.4, -2.32], "In32": [0.25, -2.82, -0.94], "O116": [-0.14, 3.02, 0.09], "O80": [-1.87, -2.44, -0.73], "O65": [2.85, 1.28, 0.56], "O209": [-0.44, -1.93, -2.68], "O136": [1.95, 1.76], "O94": [-3.02, -0.19, -1.48], "O63": [-2.82, -0.39, 1.81], "Ga16": [-0.33, 2.78, 1.93], "O88": [-2.86, 1.88, 0.03], "In35": [1.18, 0.22, 3.4], "Zn52": [-1.6, 0.08, 3.25], "O95": [-0.38, 1.71, 3.56], "O238": [1.41, 3.59, 2.22], "O232": [-1.45, 4.06, 2.69], "O64": [2.73, 1.58, 4.11], "O227": [0.06, -4.61, 2.75], "O131": [3.95, 2.92, 2.3], "Ga17": [2.55, 3.36, 3.75], "Zn60": [-1.09, 2.03, 5.32], "O258": [1.16, 3.97, 5.06], "O127": [-2.37, -5.02, 4.02], "O140": [-1.86, 3.78, 5.48], "In23": [-0.51, 5.2, 4.65], "O243": [3.17, 5.12, 3.71], "O129": [0.03, 1.83, 6.97], "Ga13": [1.19, 3.29, 6.78], "O224": [0.54, -4.57, 6.16], "O245": [2.85, 2.58, 6.9], "O85": [0.94, 4.42, 8.23], "O74": [0.08, -0.92, 10.15], "Ga3": [0.98, -2.69, 10.07], "Ga12": [-1.09, -0.87, 11.53], "O229": [-3.73, 2.8, -10.82], "O122": [4.54, 1.29, -11.13], "O119": [-1.78, 11.67], "O268": [0.59, -3.2, 11.74], "O83": [-1.71, 0.74, 12.13], "Al180": [0.45, -2.66, -12.1], "O259": [-0.21, -0.98, -12.44], "Zn47": [0.89, -5.19, 11.9], "O106": [4.52, 3.12, 11.95], "In25": [-4.99, -12.47], "O225": [-4.7, 0.02, -12.77]}}, "higher_forms_without_the_electronic_search": {"r²SCAN": [{"eV_higher": 0.79, "net_spin_moment_mu_B": 2, "new_bonds_angstrom": {"In33–O242": 2.48, "In35–O64": 2.14, "In35–O263": 2.17, "In39–O117": 2.19, "Zn49–N271": 1.98, "Zn55–N271": 2.07, "O256–N271": 1.24}, "broken_bonds_angstrom": {"In25–O117": 2.75, "In30–O242": 2.73, "In34–O256": 3.78, "In35–O65": 3.34, "In35–O256": 3.37, "In39–O72": 3.03, "Zn42–O256": 3.31, "Zn60–O263": 2.58}}, {"eV_higher": 0.83, "net_spin_moment_mu_B": 0, "new_bonds_angstrom": {"Ga16–O95": 1.94, "Ga17–O258": 2.0, "In23–O224": 2.21, "In24–O224": 2.34, "In33–O242": 2.44, "In35–O64": 2.16, "In35–O95": 2.2, "In35–O263": 2.14, "In38–O266": 2.16, "In39–O117": 2.29, "Zn47–O268": 2.01, "Zn49–O256": 1.97, "Zn52–O95": 2.06, "Zn55–N271": 2.07, "O126–N271": 1.33, "O256–N271": 1.5}, "broken_bonds_angstrom": {"Ga12–O268": 2.85, "Ga13–O95": 4.08, "Ga16–O126": 2.34, "Ga17–O95": 3.53, "In23–O95": 3.78, "In25–O117": 2.6, "In34–O256": 3.9, "In35–O65": 3.6, "In35–O256": 3.49, "In38–O224": 4.08, "In39–O72": 2.95, "Zn47–O266": 3.54, "Zn50–O258": 2.61, "Zn52–O126": 2.94, "Zn59–O266": 3.11, "Zn60–O263": 3.27}}, {"eV_higher": 1.15, "net_spin_moment_mu_B": 0, "new_bonds_angstrom": {"In33–O242": 2.46, "In35–O263": 2.17, "In39–O117": 2.2, "Zn49–N271": 1.95, "Zn55–N271": 1.99, "O256–N271": 1.23}, "broken_bonds_angstrom": {"In25–O117": 2.77, "In30–O242": 2.82, "In34–O256": 3.98, "In35–O65": 3.37, "In35–O256": 3.57, "In39–O72": 3.03, "Zn42–O256": 3.72, "Zn60–O263": 2.59}}, {"eV_higher": 1.19, "net_spin_moment_mu_B": 0, "new_bonds_angstrom": {"In25–O204": 2.47, "In32–O73": 2.32, "In35–O64": 2.13, "In35–O263": 2.17, "In39–O117": 2.17, "Zn49–N271": 1.94, "Zn55–N271": 1.98, "Al166–O236": 2.07, "O256–N271": 1.22}, "broken_bonds_angstrom": {"In25–O117": 2.78, "In32–O256": 2.97, "In34–O256": 3.7, "In35–O65": 3.33, "In35–O256": 3.25, "In39–O72": 3.0, "Zn42–O256": 3.27, "Al150–O236": 2.85}}, {"eV_higher": 1.74, "net_spin_moment_mu_B": 0, "new_bonds_angstrom": {"In25–O204": 2.49, "In32–O73": 2.45, "In33–O242": 2.49, "In35–O64": 2.18, "In35–O263": 2.27, "In39–O117": 2.19, "Zn49–N271": 2.05, "Zn60–O126": 2.28, "O256–N271": 1.23}, "broken_bonds_angstrom": {"In34–O256": 3.31, "In35–O65": 3.22, "In35–O256": 3.17, "In39–O72": 3.01, "Zn42–O256": 2.53, "Zn60–O263": 2.58, "Al150–O236": 2.86}}]}}, {"charge": "+2", "formation_energy_eV": {"HSE06": 2.0, "HISS": 1.21, "r²SCAN": 3.84}, "in_HSE06": {"net_spin_moment_mu_B": 1, "atoms": [{"atom": "N271", "bonds_angstrom": {"O256": 1.358, "Zn49": 1.899, "Zn55": 2.025}, "bond_angles_degrees": [107.5, 109.3, 138.1], "iao_charge": -0.65}, {"atom": "In25", "bonds_angstrom": {"O106": 2.109, "O225": 2.125, "O229": 2.167, "O122": 2.17}, "bond_angles_degrees": [78.8, 91.9, 93.7, 113.9, 117.7, 128.1], "iao_charge": 1.33, "iao_charge_in_the_clean_stack": 1.31}, {"atom": "O117", "bonds_angstrom": {"Ga8": 1.87, "In39": 2.208, "In31": 2.267}, "bond_angles_degrees": [87.8, 113.1, 129.0], "iao_charge": -0.83, "iao_charge_in_the_clean_stack": -0.82}, {"atom": "In34", "bonds_angstrom": {"O231": 1.999, "O67": 2.01, "O195": 2.065, "O121": 2.197}, "bond_angles_degrees": [92.6, 100.3, 106.5, 109.1, 115.0, 128.4], "iao_charge": 1.13, "iao_charge_in_the_clean_stack": 1.12}, {"atom": "O256", "bonds_angstrom": {"N271": 1.358, "In32": 2.206, "Zn42": 2.21}, "bond_angles_degrees": [93.3, 105.5, 119.5], "iao_charge": -0.52, "iao_charge_in_the_clean_stack": -0.95}, {"atom": "In35", "bonds_angstrom": {"O231": 2.048, "O126": 2.063, "O263": 2.141, "O91": 2.152, "O64": 2.158}, "iao_charge": 1.2, "iao_charge_in_the_clean_stack": 1.18}, {"atom": "O65", "bonds_angstrom": {"Ga19": 1.798, "Zn46": 1.933, "In22": 2.228}, "bond_angles_degrees": [98.7, 104.0, 113.4], "iao_charge": -0.97, "iao_charge_in_the_clean_stack": -0.95}, {"atom": "In39", "bonds_angstrom": {"O218": 2.056, "O102": 2.065, "O117": 2.208, "O261": 2.341}, "iao_charge": 1.25, "iao_charge_in_the_clean_stack": 1.25}], "new_bonds_angstrom": {"In21–O72": 2.32, "In35–O64": 2.16, "In35–O263": 2.14, "In39–O117": 2.21, "Zn49–N271": 1.9, "Zn55–N271": 2.02, "O256–N271": 1.36}, "broken_bonds_angstrom": {"In25–O117": 2.73, "In34–O256": 3.52, "In35–O65": 3.32, "In35–O256": 3.27, "In39–O72": 3.03, "Zn60–O263": 2.61}, "largest_move_of_a_host_atom_angstrom": {"within 5 Å": 1.64, "beyond": 0.58}, "hirshfeld_spins": {"N271": 0.65, "O256": 0.21}, "hyperfine_couplings_MHz": [{"atom": "In32", "isotope": "In-115", "isotropic": 121.1, "principal_values": [110.9, 112.2, 140.2]}, {"atom": "N271", "isotope": "N-14", "isotropic": 40.8, "principal_values": [1.7, 4.6, 116.2]}, {"atom": "O256", "isotope": "O-17", "isotropic": -26.9, "principal_values": [-103.5, 8.7, 14.0]}, {"atom": "Zn49", "isotope": "Zn-67", "isotropic": -34.1, "principal_values": [-37.8, -34.7, -29.7]}], "localised_orbitals": [{"eV": 0.06, "spin": "up", "filling": 1.0, "share_on_the_near_atoms": 0.93, "largest_shares": {"N271": 0.49, "O256": 0.29}}, {"eV": 0.43, "spin": "up", "filling": 1.0, "share_on_the_near_atoms": 0.93, "largest_shares": {"N271": 0.38, "O256": 0.29, "Zn49": 0.09}}, {"eV": 0.75, "spin": "down", "filling": 1.0, "share_on_the_near_atoms": 0.94, "largest_shares": {"N271": 0.39, "O256": 0.28, "Zn49": 0.1, "Zn55": 0.06}}, {"eV": 3.74, "spin": "down", "filling": 0.0, "share_on_the_near_atoms": 0.58, "largest_shares": {"N271": 0.32, "O256": 0.1}}], "included_correction_for_periodic_images_eV": 0.34, "near_atoms_angstrom": {"N271": [-0.01, -0.32, 0.16], "Zn55": [0.39, 1.32, -0.96], "O256": [0.62, -1.47, 0.54], "Zn49": [-1.88, -0.64, 0.06], "O120": [-1.06, 1.38, -2.35], "O116": [-0.18, 2.98, -0.03], "In32": [0.22, -2.92], "O65": [2.85, 1.26, 0.58], "O126": [-0.43, 1.37, 2.83], "O80": [-1.88, -2.49, -0.78], "O136": [1.95, 1.73, -2.13], "O63": [-2.86, -0.44, 1.74], "O94": [-3.02, -0.23, -1.52], "O209": [-0.46, -1.96, -2.75], "Ga16": [-0.32, 2.89, 1.77], "O88": [-2.87, 1.86, -0.03], "Zn42": [-0.3, 2.1], "In35": [1.22, 0.22, 3.28], "O91": [-0.21, -1.38, 3.41], "O231": [2.77, -0.87, 2.49], "Zn46": [3.7, 1.13, -1.15], "Ga19": [2.77, 3.03, 0.89], "In22": [4.18, 0.68, 2.27], "In34": [2.99, -2.84, 2.75], "O64": [2.84, 1.45, 4.01], "O263": [0.98, 0.02, 5.4], "O121": [3.12, -4.41, 1.22], "O195": [1.89, -3.34, 4.42], "O67": [4.85, -3.21, 3.42], "O218": [-3.26, 1.99, 7.53], "O261": [5.25, 1.4, 6.48], "In39": [-4.79, 1.13, 8.6], "O70": [4.72, 2.6, 8.82], "O102": [-4.54, -0.7, 9.52], "O117": [-4.11, 1.93, 10.54], "Ga8": [-2.36, 2.14, 11.18], "O229": [-3.78, 2.78, -10.88], "In31": [-5.1, 3.89, 9.99], "O122": [4.54, 1.23, -11.15], "O106": [4.59, 3.07, 11.97], "In25": [-4.98, 2.03, -12.51], "O225": [-4.77, -0.06, 12.79]}}, "change of HSE06's formation energy in a cell of twice the area, eV": -0.01, "higher_forms_without_the_electronic_search": {"HSE06": [{"eV_higher": 0.06, "net_spin_moment_mu_B": 1, "new_bonds_angstrom": {"In21–O72": 2.34, "In35–O64": 2.25, "In35–O263": 2.36, "In35–N271": 2.41, "In39–O117": 2.23, "Zn49–N271": 2.0, "Zn60–O126": 2.2, "O256–N271": 1.36}, "broken_bonds_angstrom": {"In25–O117": 2.68, "In34–O256": 3.22, "In35–O65": 3.18, "In35–O256": 2.99, "In39–O72": 3.04, "Zn60–O263": 2.59}}], "r²SCAN": [{"eV_higher": 0.04, "net_spin_moment_mu_B": 1, "new_bonds_angstrom": {"In35–O64": 2.3, "In35–N271": 2.24, "In39–O117": 2.2, "Zn49–N271": 1.97, "O256–N271": 1.37}, "broken_bonds_angstrom": {"In25–O117": 2.8, "In34–O256": 3.33, "In35–O256": 2.81, "In39–O72": 2.97}}]}}, {"charge": "+1", "formation_energy_eV": {"HSE06": 3.36, "HISS": 3.09, "r²SCAN": 4.32}, "in_HSE06": {"net_spin_moment_mu_B": 0, "atoms": [{"atom": "N271", "bonds_angstrom": {"O126": 1.503, "Zn49": 1.917, "Zn55": 2.019, "In35": 2.048}, "bond_angles_degrees": [91.8, 104.8, 106.5, 115.7, 116.9, 120.2], "iao_charge": -0.89}, {"atom": "In35", "bonds_angstrom": {"O231": 2.002, "N271": 2.048, "O256": 2.124, "O65": 2.292, "O91": 2.313}, "iao_charge": 1.16, "iao_charge_in_the_clean_stack": 1.18}, {"atom": "O126", "bonds_angstrom": {"N271": 1.503, "Ga16": 1.853, "Zn52": 2.098}, "bond_angles_degrees": [110.3, 110.5, 138.8], "iao_charge": -0.63, "iao_charge_in_the_clean_stack": -0.98}, {"atom": "In39", "bonds_angstrom": {"O218": 2.059, "O102": 2.062, "O70": 2.095, "O261": 2.25, "O117": 2.312}, "iao_charge": 1.24, "iao_charge_in_the_clean_stack": 1.25}, {"atom": "O72", "bonds_angstrom": {"Ga1": 1.838, "Ga2": 1.876, "In21": 2.389}, "bond_angles_degrees": [111.4, 115.2, 117.9], "iao_charge": -0.8, "iao_charge_in_the_clean_stack": -0.8}], "new_bonds_angstrom": {"In21–O72": 2.39, "In35–N271": 2.05, "In39–O117": 2.31, "Zn49–N271": 1.92, "Zn55–N271": 2.02, "O126–N271": 1.5}, "broken_bonds_angstrom": {"In35–O126": 2.58, "In39–O72": 3.12}, "largest_move_of_a_host_atom_angstrom": {"within 5 Å": 0.64, "beyond": 0.5}, "localised_orbitals": [{"eV": -0.07, "spin": "both", "filling": 1.0, "share_on_the_near_atoms": 0.74, "largest_shares": {"N271": 0.32, "O126": 0.1, "Zn55": 0.06, "Zn49": 0.06}}, {"eV": 0.08, "spin": "both", "filling": 1.0, "share_on_the_near_atoms": 0.89, "largest_shares": {"N271": 0.33, "O126": 0.23, "In35": 0.06, "O65": 0.06}}], "included_correction_for_periodic_images_eV": 0.09, "near_atoms_angstrom": {"N271": [-0.25, 0.51, 0.6], "Zn49": [-1.77, -0.54, 0.11], "Zn55": [0.22, 1.63, -1.02], "In35": [1.31, -0.34, 1.62], "O126": [-0.69, 1.28, 1.82], "O256": [-2.4, 1.18], "In32": [0.32, -2.81, -0.77], "O65": [2.7, 1.15, 0.57], "O120": [-1.12, 1.46, -2.41], "O80": [-1.81, -2.38, -0.64], "O209": [-0.37, -1.95, -2.58], "O94": [-2.96, -0.18, -1.48], "O136": [1.89, 1.73, -2.13], "O116": [-0.25, 3.33, -0.2], "O63": [-2.88, -0.41, 1.76], "O91": [-0.07, -1.14, 3.29], "Ga16": [-0.43, 3.1, 1.56], "O88": [-2.94, 1.94, -0.05], "Zn52": [-1.6, 0.0, 3.21], "O231": [2.99, -0.83, 2.58], "Ga1": [-2.38, -0.85, 6.1], "In21": [5.48, -1.87, 4.94], "O72": [-4.08, -1.18, 6.71], "O261": [5.19, 1.33, 6.62], "O218": [-3.31, 1.95, 7.6], "Ga2": [-4.26, -2.15, 8.31], "In39": [-4.87, 1.12, 8.65], "O70": [4.69, 2.63, 8.9], "O102": [-4.51, -0.72, 9.51], "O117": [-4.17, 1.93, 10.7]}}, "change of HSE06's formation energy in a cell of twice the area, eV": -0.1, "higher_forms_without_the_electronic_search": {"r²SCAN": [{"eV_higher": 0.41, "net_spin_moment_mu_B": 0, "new_bonds_angstrom": {"In35–N271": 2.15, "Zn49–N271": 1.9, "Zn55–N271": 2.04, "Zn60–O126": 2.24, "O256–N271": 1.55}, "broken_bonds_angstrom": {"In34–O256": 3.38, "In35–O256": 2.58}}, {"eV_higher": 0.71, "net_spin_moment_mu_B": 0, "new_bonds_angstrom": {"In32–N271": 2.16, "In35–N271": 2.09, "In37–O218": 2.38, "In39–O117": 2.22, "Zn49–N271": 2.0, "Zn55–O65": 2.14, "O256–N271": 1.6}, "broken_bonds_angstrom": {"In22–O65": 3.42, "In35–O256": 2.66, "In37–O100": 2.86, "In39–O72": 3.2}}, {"eV_higher": 1.64, "net_spin_moment_mu_B": 0, "new_bonds_angstrom": {"In32–N271": 2.13, "In35–N271": 2.05, "In37–O218": 2.45, "In39–O117": 2.19, "Zn42–O257": 2.04, "Zn49–N271": 1.91, "Zn55–N271": 1.96, "O91–O256": 1.49}, "broken_bonds_angstrom": {"In25–O117": 2.65, "In32–O256": 3.25, "In35–O91": 3.11, "In37–O100": 2.67, "In39–O72": 3.14, "Zn42–O91": 2.63}}]}}, {"charge": "0", "formation_energy_eV": {"HSE06": 4.9, "HISS": 4.98, "r²SCAN": 4.8}, "in_HSE06": {"net_spin_moment_mu_B": 1, "atoms": [{"atom": "N271", "bonds_angstrom": {"Zn49": 1.887, "Zn55": 1.922, "In35": 2.08}, "bond_angles_degrees": [112.2, 113.6, 121.2], "iao_charge": -1.05}], "new_bonds_angstrom": {"In35–N271": 2.08, "Zn49–N271": 1.89, "Zn55–N271": 1.92}, "largest_move_of_a_host_atom_angstrom": {"within 5 Å": 0.16, "beyond": 0.11}, "hirshfeld_spins": {"N271": 0.74}, "hyperfine_couplings_MHz": [{"atom": "In35", "isotope": "In-115", "isotropic": -202.0, "principal_values": [-207.8, -205.0, -193.3]}, {"atom": "N271", "isotope": "N-14", "isotropic": 27.0, "principal_values": [-10.8, -10.5, 102.3]}, {"atom": "In32", "isotope": "In-115", "isotropic": -69.7, "principal_values": [-75.5, -73.5, -60.2]}, {"atom": "Zn49", "isotope": "Zn-67", "isotropic": -29.6, "principal_values": [-34.9, -29.4, -24.4]}], "localised_orbitals": [{"eV": -0.05, "spin": "up", "filling": 1.0, "share_on_the_near_atoms": 0.52, "largest_shares": {"N271": 0.2, "O256": 0.09, "O120": 0.06, "Zn55": 0.05}}, {"eV": 0.05, "spin": "down", "filling": 1.0, "share_on_the_near_atoms": 0.48, "largest_shares": {"N271": 0.21, "O128": 0.13, "O93": 0.09, "O65": 0.06}}, {"eV": 2.98, "spin": "down", "filling": 0.0, "share_on_the_near_atoms": 0.91, "largest_shares": {"N271": 0.6}}], "included_correction_for_periodic_images_eV": 0.0, "near_atoms_angstrom": {"N271": [0.0, 0.0, 0.0], "Zn49": [-1.81, -0.51, 0.07], "Zn55": [0.27, 1.55, -1.11], "In35": [1.0, -0.22, 1.81], "In32": [0.28, -2.72, -0.68], "O126": [-0.35, 1.31, 2.51], "O256": [1.0, -2.41, 1.29], "O65": [2.69, 1.23, 0.61], "O120": [-1.13, 1.48, -2.45], "O80": [-1.87, -2.42, -0.65], "O116": [-0.24, 3.16, -0.1], "O209": [-0.4, -2.0, -2.58], "O94": [-3.0, -0.19, -1.53], "O63": [-2.87, -0.38, 1.74], "O136": [1.94, 1.74, -2.17], "Ga16": [-0.4, 2.93, 1.7], "O88": [-2.9, 1.87, -0.04]}}, "change of HSE06's formation energy in a cell of twice the area, eV": -0.02}, {"charge": "−1", "formation_energy_eV": {"HSE06": 6.54, "HISS": 7.28, "r²SCAN": 5.66}, "in_HSE06": {"net_spin_moment_mu_B": 0, "atoms": [{"atom": "N271", "bonds_angstrom": {"Zn49": 1.892, "Zn55": 1.938, "In35": 2.05, "In32": 2.222}, "bond_angles_degrees": [93.0, 101.1, 102.6, 109.4, 113.2, 133.8], "iao_charge": -1.32}, {"atom": "Zn60", "bonds_angstrom": {"O95": 1.981, "O263": 2.049, "O140": 2.098, "O126": 2.188}, "bond_angles_degrees": [83.3, 98.0, 98.1, 99.3, 111.9, 149.4], "iao_charge": 1.51, "iao_charge_in_the_clean_stack": 1.52}, {"atom": "O129", "bonds_angstrom": {"Ga13": 1.93, "Ga10": 1.95, "Zn53": 2.034}, "bond_angles_degrees": [85.4, 128.4, 146.0], "iao_charge": -0.96, "iao_charge_in_the_clean_stack": -1.01}], "new_bonds_angstrom": {"In32–N271": 2.22, "In35–N271": 2.05, "Zn49–N271": 1.89, "Zn55–N271": 1.94, "Zn60–O126": 2.19}, "broken_bonds_angstrom": {"Zn60–O129": 2.57}, "largest_move_of_a_host_atom_angstrom": {"within 5 Å": 0.42, "beyond": 0.51}, "localised_orbitals": [{"eV": 0.56, "spin": "both", "filling": 1.0, "share_on_the_near_atoms": 0.84, "largest_shares": {"N271": 0.41, "O256": 0.1, "Zn49": 0.1}}, {"eV": 0.64, "spin": "both", "filling": 1.0, "share_on_the_near_atoms": 0.89, "largest_shares": {"N271": 0.44, "Zn55": 0.09, "O256": 0.07}}, {"eV": 0.67, "spin": "both", "filling": 1.0, "share_on_the_near_atoms": 0.86, "largest_shares": {"N271": 0.43, "O256": 0.07}}], "included_correction_for_periodic_images_eV": 0.08, "near_atoms_angstrom": {"N271": [0.1, -0.31, -0.07], "Zn55": [0.27, 1.36, -1.03], "Zn49": [-1.78, -0.46, 0.08], "In35": [0.92, -0.25, 1.81], "In32": [0.34, -2.44, -0.63], "O65": [2.69, 1.26, 0.61], "O120": [-1.13, 1.47, -2.42], "O256": [1.09, 1.43], "O116": [-0.21, 3.09, -0.07], "O126": [-0.36, 1.38, 2.76], "O80": [-1.92, -2.41, -0.65], "O209": [-0.45, -2.04, -2.64], "O136": [1.93, 1.72, -2.16], "O94": [-3.01, -0.18, -1.52], "O63": [-2.91, -0.38, 1.73], "Ga16": [-0.4, 2.92, 1.73], "O88": [-2.91, 1.87, -0.02], "Zn60": [-0.31, 1.85, 4.9], "O263": [0.93, 0.34, 5.5], "O95": [1.0, 3.33, 4.83], "O140": [-1.65, 3.39, 5.39], "Ga10": [0.64, 0.21, 7.39], "O129": [0.14, 2.1, 7.42], "Ga13": [1.17, 3.61, 6.81], "Zn53": [-1.55, 1.47, 8.36]}}, "change of HSE06's formation energy in a cell of twice the area, eV": 0.01, "higher_forms_without_the_electronic_search": {"r²SCAN": [{"eV_higher": 0.79, "net_spin_moment_mu_B": 0, "new_bonds_angstrom": {"Ga16–N271": 2.09, "In35–N271": 2.04, "Zn49–N271": 1.88, "Zn55–N271": 1.92, "Zn60–O126": 1.96}, "broken_bonds_angstrom": {"In35–O65": 2.8, "Zn60–O68": 2.67}}]}}], "agreement_of_the_functionals": {"formation_energies_of_one_sign": "4 of 7"}, "run_times": ["r²SCAN relaxation in our DFT code, 48 runs (270 atoms): 71 to 2,221 s each on 16 vCPUs (AMD EPYC, Intel Xeon, Intel Xeon 6975P-C, Intel Xeon Platinum 8488C).", "search of the defect's forms with the learned potential PET-MAD, 2 runs (270 atoms): 212 to 234 s each on 16 vCPUs (AMD EPYC, Intel Xeon).", "r²SCAN single point with a search for lower states in our DFT code, 7 runs (270 atoms): 135 to 730 s each on 16 vCPUs (AMD EPYC, Intel Xeon).", "r²SCAN rough single points on the proposed forms in our DFT code, 4 runs (270 atoms): 38 to 167 s each on 16 vCPUs (AMD EPYC, Intel Xeon).", "relaxations with a learned potential, and not DFT, 13 runs (270 atoms): 7 to 20 s each on one shared H100.", "r²SCAN relaxation in our DFT code, 11 runs (270 atoms): 13 to 30 s each on one H100.", "r²SCAN single point with a search for lower states in our DFT code, 5 runs (270 atoms): 13 to 15 s each on one H100.", "HSE06 relaxation in our DFT code (270 atoms): 19 s on one H200.", "HSE06 single point with a search for lower states in our DFT code (270 atoms): 35 s on one H200.", "HSE06 relaxation in our DFT code, 17 runs (270 to 540 atoms): 16 to 183 s each on one H100.", "HSE06 single point with a search for lower states in our DFT code, 16 runs (270 atoms): 38 to 492 s each on one H100.", "HISS single point with a search for lower states in our DFT code, 6 runs (270 atoms): 52 to 63 s each on one H100.", "HISS single point with a search for lower states in our DFT code, 2 runs (270 atoms): 1,347 to 1,529 s each on 32 vCPUs (AMD EPYC 9755, Intel Xeon).", "TASK single point with a search for lower states in our DFT code, 3 runs (270 atoms): 13 to 21 s each on one H100.", "TASK single point with a search for lower states in our DFT code, 5 runs (270 atoms): 129 to 874 s each on 16 vCPUs (AMD EPYC, Intel Xeon).", "HSE06 relaxation in our DFT code (540 atoms): 555 s on 60 vCPUs (Intel Xeon)."]}